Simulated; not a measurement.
{"formula": "CrSiO2", "space_group": "P2/c", "property": "relaxed structure and formation energy", "method": {"name": "r²SCAN+U (U = 1 eV on Cr)", "program": "dft", "known_error": "On oxides and halides with a U in our tests, it missed measured formation enthalpies by 0.03 eV per atom and volumes by 1% on average. Its competing phases and elements may have used any of our builds. Put on one zero, their energies agreed within 0.13 meV per atom in nine of ten, but about one magnetic run in fifty ended in another state."}, "notes": ["A learned potential took the relaxation's first steps, and DFT finished it. No distortion of lower symmetry was looked for, except any that an order of spins or orbitals brings, so the crystal may be unstable against one.", "The hull is built from a list of measured and predicted phases of these elements, in the same method. Most of those were relaxed by a learned potential and then loosely by DFT, which in a few left the potential's cell as it was.", "The energies of the metals with a U, and of O₂, F₂ and Cl₂, each have a shift that is fitted to measured formation enthalpies.", "The states at the Fermi level are averaged over about 0.1 eV.", "The formation energy is relative to Cr's fitted energy, diamond Si and O₂'s fitted energy.", "r²SCAN+U can choose the wrong magnetic order, or give one to a crystal that really has none."], "caution": "Some of these results are doubtful; see the notes after them.", "values": {"formation_energy_eV_per_atom": -1.725, "energy_above_hull_meV_per_atom": 615, "band_gap_eV": 0.0, "states_at_fermi_level_per_eV_per_atom": 0.16, "unenhanced_sommerfeld_coefficient_mJ_per_K2_per_mol_of_atoms": 0.37, "density_g_per_cm3": 4.36, "volume_Å3_per_atom": 10.67, "magnetic_order": "antiferromagnetic", "kind_of_order_is_decided_in_this_method": true, "net_moment_μB_per_formula_unit": 0.0, "dimensions_of_bonding": 3, "is_polar": false, "nearest_neighbours_Å": {"Si–O": 1.91, "Cr–O": 1.97}, "neighbours": {"Cr": "6 O (2 at 1.97, 2 at 1.98 and 2 at 1.99 Å) [CrO₆ octahedron, angles 84 to 96°]", "Si": "2 O at 1.91 Å (168° apart) and 2 Si at 2.66 Å", "O": "1 Si at 1.91 Å and 3 Cr (1 at 1.97, 1 at 1.98 and 1 at 1.99 Å)"}, "shortest_distances_of_other_pairs_Å": {"Cr–Cr": 2.84, "Cr–Si": 3.32}, "lowest_mixture_of_other_formulas": [{"formula": "SiO2", "space_group": "P3_221", "share_of_atoms": 0.75, "formation_energy_eV_per_atom": -3.12, "structure_is_from": "the Materials Project"}, {"formula": "Cr", "share_of_atoms": 0.25}], "energy_above_that_mixture_meV_per_atom": 615}, "structure": {"cell": {"a": 6.19, "b": 2.861, "c": 5.015, "beta": 105.98}, "sites": [["Cr", "2e", 0, 0.2321, 0.25], ["Si", "2f", 0.5, 0.6565, 0.25], ["O", "4g", 0.1807, 0.2725, 0.6424]], "relaxed_in": "r²SCAN+U (U = 1 eV on Cr)", "before_relaxation": {"source": "a calculated one from the Alexandria database", "space_group": "R-3m", "cell": {"a": 2.919, "c": 17.87}, "sites": [["Cr", "3a", 0, 0, 0], ["Si", "3b", 0, 0, 0.5], ["O", "6c", 0, 0, 0.3937]]}}, "notes_on_the_results": {"notes": ["The crystal's relaxation began in space group R-3m with 4 atoms in the primitive cell, and didn't keep that symmetry.", "Through its 6 O, Cr shares edges with 6 Cr. That count leaves out Si.", "No other structure of this formula was found to lie lower.", "The lowest calculated mixture of competing phases rests on the fitted energy of Cr, with which that metal's compounds are usually off by 0.1 eV for each of its atoms, and seldom by over 0.3. Alloys and other metal-rich compounds of Cr are left out in r²SCAN+U, and one of them might lower the mixture.", "Occupations of the d shells' natural orbitals, out of 1 for each spin, with U = 1 eV on Cr: Cr, majority 0.98 × 3, 0.34, 0.33 and minority 0.24 × 2, 0.10 × 2, 0.08.", "The electrons with a U may settle in several states, and this is the lowest that a search found in this cell.", "Its electrons could fill whole bands, but these overlap the next by at least 1.26 eV.", "The crystal comes out as a metal with its U, which suits insulators: a U favours moments, and an order of charges or orbitals that would open a gap can be missed."]}, "run_times": {"relaxation_and_ground_state": ["The learned potential PET-OMat, first guess at the structure, which DFT may not use (4 atoms): 9 s on 4 vCPUs (Intel Xeon).", "r²SCAN+U single point, 20 runs: from 6 s (4 atoms, 256 k-points, spin-polarised) to 14 s (16 atoms, 36 k-points, spin-polarised, light settings) on 4 vCPUs (AMD EPYC), summing to 3.2 min.", "r²SCAN+U single point, 9 runs (spin-polarised): from 9 s (16 atoms, 196 k-points, light settings) to 78 s (16 atoms, 1,568 k-points) on 16 vCPUs (AMD EPYC), summing to 3.7 min.", "r²SCAN+U search for the lowest filling of the orbitals, 2 runs (spin-polarised, light settings): 3 s (4 atoms, 50 k-points) and 7 s (16 atoms, 20 k-points) on 4 vCPUs (AMD EPYC).", "r²SCAN+U relaxation (4 atoms, 1,024 k-points, spin-polarised, 6 steps): 17 s on 4 vCPUs (AMD EPYC).", "r²SCAN+U relaxation, 7 runs (spin-polarised): from 12 s (8 atoms, 420 k-points, 6 steps) to 2.7 min (16 atoms, 1,568 k-points, 8 steps) on 16 vCPUs (AMD EPYC), summing to 6.8 min.", "r²SCAN+U single point with band energies (16 atoms, 1,568 k-points, bands at 386 k-points, spin-polarised): 65 s on 16 vCPUs (AMD EPYC).", "Together these used 3.3 vCPU-hours."]}}